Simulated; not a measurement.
{"formula": "Ta3MnRu4", "space_group": "Pmmm", "property": "Mössbauer parameters", "of": {"nucleus": "99Ru"}, "method": {"name": "r²SCAN", "program": "dft", "known_error": "In our tests its isomer shifts missed 11 measured ones by 0.06 mm/s on average, of a range of 1.9."}, "notes": ["The parameters are for atoms at rest. Velocities are for the γ ray of 89.4 keV. The coupling is eQVzz, for the excited level's tabulated quadrupole moment Q of +231 mb (Stone, IAEA, INDC(NDS)-0833, 2021). A site's number counts its element's sites in the structure's order.", "The hyperfine field rests on the calculated magnetic order, leaves out its orbital and dipolar parts, which can be as large, and isn't given as a value. In our tests on two oxides, with parallel spins, it was 0.9 and 2.9 times the measured one.", "The isomer shift is against Ru metal, from the density at the nucleus by a straight line that is fitted to the measured shifts of 11 sites. Four of those are complex ions, which we calculated in salts of our own choice. We haven't compared this nucleus's calculated couplings with measured ones.", "Spin–orbit coupling is left out, which can move the gradients at and beside Ta. In our tests it moved some heavy elements' by next to nothing, and Bi's in Bi₂Se₃ by over half.", "The gradients are those of the magnetic state, whose order, uneven filling of the orbitals or slight distortion can give a site a gradient or an asymmetry that the structure's symmetry forbids.", "Where the asymmetry is near 1, the signs and Vzz's axis say little.", "A range runs over a site's atoms, which the magnetic state makes differ.", "The remaining notes are on the crystal's structure and ground state.", "r²SCAN can give a metal moments that are too large, or that the real one lacks, and can choose the wrong order."], "values": {"sites": {"Ru1": {"isomer_shift_mm_per_s": -0.03, "quadrupole_coupling_mm_per_s": 0.25, "Vzz_1e21_V_per_m2": 3.27, "asymmetry": 0.86, "Vzz_axis": "along a", "contact_hyperfine_field_T": null}, "Ru2": {"isomer_shift_mm_per_s": -0.13, "quadrupole_coupling_mm_per_s": -0.4, "Vzz_1e21_V_per_m2": -5.21, "asymmetry": 0.56, "Vzz_axis": "along b", "contact_hyperfine_field_T": null}, "Ru3": {"isomer_shift_mm_per_s": -0.09, "quadrupole_coupling_mm_per_s": 0.15, "Vzz_1e21_V_per_m2": {"from": 1.94, "to": 2.0}, "asymmetry": {"from": 0.61, "to": 0.68}, "Vzz_axis": "along a", "contact_hyperfine_field_T": null}}, "mean_isomer_shift_mm_per_s": -0.08}, "structure": {"cell": {"a": 3.196, "b": 4.386, "c": 8.735}, "sites": [["Ta", "1a", 0, 0, 0], ["Ta", "2r", 0, 0.5, 0.2614], ["Mn", "1c", 0, 0, 0.5], ["Ru", "1f", 0.5, 0.5, 0], ["Ru", "1h", 0.5, 0.5, 0.5], ["Ru", "2s", 0.5, 0, 0.2455]], "relaxed_in": "r²SCAN", "starting_structure": "a calculated one from the Alexandria database"}, "ground_state": {"method": "r²SCAN", "program": "dft", "energy_above_hull_meV_per_atom": 5, "magnetic_order": "ferrimagnetic", "kind_of_order_is_decided_in_this_method": false}, "notes_on_the_results": {"notes": ["At Ru1 the calculation gives a contact hyperfine field of size 1.9 T.", "At Ru2 the calculation gives a contact hyperfine field of size 28.3 T.", "At Ru3 the calculation gives a contact hyperfine field of size 11.0 to 12.1 T.", "By Löwdin's projections, Ru1's d orbitals hold 7.32 electrons, and dxy + dx²−y² − (dxz + dyz)/2 − dz² is −0.04, with z along the axis of Vzz; Ru2's d orbitals hold 7.48 electrons, and dxy + dx²−y² − (dxz + dyz)/2 − dz² is −0.12, with z along the axis of Vzz; Ru3's d orbitals hold 7.39 electrons, and dxy + dx²−y² − (dxz + dyz)/2 − dz² is −0.02, with z along the axis of Vzz. These counts move charge from anions to cations, so they compare only between sites with like neighbours, and to about 0.03 electron. A positive imbalance makes Vzz more positive, but uneven p orbitals, which aren't counted, often outweigh it."]}, "run_times": {"this_property": ["r²SCAN single point with electric field gradients, 2 runs (16 atoms, spin-polarised): 58 s (352 k-points) and 1.9 min (768 k-points) on 16 vCPUs (AMD EPYC).", "r²SCAN single point (16 atoms, 352 k-points, spin-polarised): 71 s on 16 vCPUs (AMD EPYC).", "Together these used 66 vCPU-minutes."]}}